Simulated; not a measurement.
{"formula": "HfZr2Rh2CuAl3", "space_group": "Amm2", "property": "orbital make-up of the electronic states", "method": {"name": "r²SCAN, with Löwdin's projections of the states", "program": "our DFT code", "known_error": "In our tests on 61 crystals, our DFT code and VASP agreed within 0.05 eV on a centre and 1 point on a share nine times in ten, but another choice of orbitals often changes a share by 10 to 60% of itself, and typically moves a centre by 0.1 eV, or by 0.3 for an early metal's d and 0.7 for a metal's p."}, "notes": ["Our DFT code projects the states on free atoms' orbitals, made orthogonal by Löwdin's method, and our own script averages over energy, so counts and shares are approximate.", "A shell's centre is the mean energy of the middle 80% of its filled states, over all its element's atoms, and its marks are the means around their 10% and 90% points. Its count includes its share of the bonds, so a formally empty shell has one too.", "Energies are from the Fermi level, and states are counted down to −12 eV, or −17 for Hf 5d, Zr 4d and Al 3p. A shell may have gaps between its marks, so its centre is a mean and needn't be a level. Weight in a distant band can pull a mark far out, and the centre too.", "Densities of states are of both spins, and are converged to about 5%, except beside narrow peaks and in dips. Those at the Fermi level are averaged over about 0.1 eV, so beside a steep edge they take in its tail.", "The rest of the states lies in shells that aren't named, such as most elements' outer s, or in no orbital, as between the atoms. Most metals' empty p shells aren't projected on, so their neighbours' counts and shares take in part of that weight.", "These states are calculated without spin–orbit coupling, which would split Hf 5d."], "values": {"filled_shells": {"Hf 5d": {"electrons_per_atom": 2.9, "centre_eV": -2.71, "lower_mark_eV": -5.4, "upper_mark_eV": -0.5}, "Zr 4d": {"electrons_per_atom": 3.0, "centre_eV": -2.53, "lower_mark_eV": -5.1, "upper_mark_eV": -0.5}, "Rh 4d": {"electrons_per_atom": 8.3, "centre_eV": -3.1, "lower_mark_eV": -4.3, "upper_mark_eV": -1.5}, "Cu 3d": {"electrons_per_atom": 9.7, "centre_eV": -4.1, "lower_mark_eV": -4.9, "upper_mark_eV": -3.2}, "Al 3p": {"electrons_per_atom": 2.4, "centre_eV": -3.05, "lower_mark_eV": -6.4, "upper_mark_eV": -0.6}}, "states_at_the_fermi_level_per_eV_per_atom": 0.28, "mean_states_per_eV_per_atom_in_ranges_from_the_fermi_level": {"−1.5 to 0 eV": 0.58, "−0.3 to 0 eV": 0.42, "0 to 0.3 eV": 0.24, "0 to 1.5 eV": 0.54}, "shares_at_the_fermi_level_percent": {"Zr 4d": 31, "Rh 4d": 23, "Al 3p": 17, "Hf 5d": 13, "Cu 3d": 2, "the rest": 14}, "states_at_the_fermi_level_per_eV_per_atom_of_its_element": {"Hf 5d": 0.33, "Zr 4d": 0.39, "Rh 4d": 0.29, "Cu 3d": 0.045, "Al 3p": 0.14}}, "structure": {"cell": {"a": 3.396, "b": 12.408, "c": 7.186}, "sites": [["Hf", "2a", 0, 0, 0], ["Zr", "4d", 0, 0.202, 0.3949], ["Rh", "4e", 0.5, 0.1652, 0.0961], ["Cu", "2a", 0, 0, 0.5973], ["Al", "2b", 0.5, 0, 0.3427], ["Al", "4e", 0.5, 0.1265, 0.7244]], "relaxed_in": "r²SCAN", "starting_structure": "a calculated one from the Open Quantum Materials Database"}, "ground_state": {"method": "r²SCAN", "program": "our DFT code", "energy_above_hull_meV_per_atom": 9, "magnetic_order": "none"}, "notes_on_the_results": {"notes": ["Within 1.5 eV of the Fermi level the density of states, per eV and atom and averaged over about 0.1 eV, is highest (0.93) at the upper end of that range. Within 1.5 eV of the Fermi level it is lowest (0.24) at +0.15 eV."]}, "run_times": {"this_property": ["Our DFT code, r²SCAN single point with density of states (9 atoms, 396 k-points, 2,299-point k-mesh for the density of states): 46 s on 16 vCPUs (AMD EPYC)."]}}